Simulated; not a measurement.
{"material": "amorphous Lu₀.₇Al₀.₃O₁.₅ on GaN", "family": "amorphous insulators on GaN and silicon carbide", "design": {"channel": "GaN", "host": "Lu", "guest": "Al", "share": 0.3, "nitrogen": 0}, "what": "one periodic stack of amorphous Lu₀.₇Al₀.₃O₁.₅ and GaN(0001), with two interfaces", "formula": "Al13Ga120Lu31H18N120O75", "method": "Quenched from the melt with the learned potential PET-MAD, and partly relaxed in r²SCAN with the channel's inner planes held. The barriers use this stack's line-up, HSE06 edges for the channel, and dielectric-dependent PBE0 edges for the vibrating glass. The channel is two mirrored halves, whose backs are capped with hydrogen and face each other across a gap.", "check_against_measurements": {"summary": "Barriers for holes were compared with 18 photoemission values from three groups, mostly of simple oxides on GaN. A change of insulator within one group's values was 0.63 eV off, against 1.03 eV for predicting no change, but among the metal oxides alone it was hardly better than predicting no change. Barriers for electrons failed the same check (1.6 eV off, no better than no change), and oxynitrides, the interface's own dipole and the other properties are unchecked.", "properties": {"barrier for holes": {"bar": "missed, with an error in a change of 0.63 eV, where 0.5 was allowed and predicting no change gives 1.03", "least_change_taken_as_resolved": "0.65 eV"}}, "failed": {"barrier for electrons": "an error in a change of 1.63 eV, against a bar of 0.50 and 1.60 for predicting no change"}}, "known_limit": "Against 12 measured cases on GaN and SiC, ten of this method's conduction edges were within about 0.8 eV, as often high as low. MgO's was about 3 eV too low, and that of an oxide of Al and Ti 1.5 eV too high. So a change in the barrier for electrons between insulators was no better than predicting none.", "caveats": ["By our own rule, a cell is partly crystallised if its cations' strongest Bragg peak is over half a perfect crystal's. Glassy ones have 0.15 to 0.4 of it, and some lie between.", "The hybrid's gaps of these glasses can miss those of real films by about 2 eV either way. Silica's is 9.9 eV against a measured 8.9 (Afanas'ev and Stesmans, 2000), and MgO's barriers on GaN are 2.3 eV for holes and 0.1 for electrons, against a measured 1.2 and 2.8 (Supardan and colleagues, 2019)."], "quench_ps": 13.8, "partly_crystallised": false, "strongest_bragg_peak_of_the_cations": 0.29, "barriers_ev": {"electrons": 1.723, "holes": 1.26}, "r2scan_gap_at_one_k_point_ev": 2.26, "largest_force_left_ev_angstrom": 0.072, "structure_from_learned_potential": {"lattice_angstrom": [[9.567, 5.524, 0.0], [-9.567, 5.524, 0.0], [0.0, 0.0, 45.26]], "sites_fractional": [["Ga", 0.9961, 0.4973, 0.6191], ["Ga", 0.1631, 0.8343, 0.6169], ["Ga", 0.9952, 0.9981, 0.6146], ["Ga", 0.1601, 0.3322, 0.6181], ["Ga", 0.3272, 0.6636, 0.6248], ["Ga", 0.3301, 0.1656, 0.6198], ["Ga", 0.4993, 0.5024, 0.6187], ["Ga", 0.6628, 0.8365, 0.6204], ["Ga", 0.4924, 0.0, 0.6217], ["Ga", 0.6602, 0.3313, 0.6225], ["Ga", 0.8295, 0.6707, 0.6191], ["Ga", 0.8302, 0.1664, 0.6197], ["N", 0.1652, 0.6644, 0.6064], ["N", 0.3325, 0.0024, 0.6048], ["N", 0.1656, 0.1686, 0.6045], ["N", 0.3293, 0.5012, 0.6072], ["N", 0.4918, 0.8307, 0.6081], ["N", 0.4985, 0.3351, 0.6058], ["N", 0.6638, 0.6705, 0.6056], ["N", 0.8255, 0.999, 0.6043], ["N", 0.6622, 0.1659, 0.6072], ["N", 0.8277, 0.5008, 0.6071], ["N", 0.9942, 0.8299, 0.6037], ["N", 0.9947, 0.3308, 0.6046], ["Ga", 0.1674, 0.6659, 0.5629], ["Ga", 0.3342, 0.001, 0.5622], ["Ga", 0.1679, 0.1677, 0.5618], ["Ga", 0.3329, 0.5012, 0.563], ["Ga", 0.4981, 0.8327, 0.5638], ["Ga", 0.5004, 0.3335, 0.5628], ["Ga", 0.6667, 0.6677, 0.5623], ["Ga", 0.8311, 0.9998, 0.5617], ["Ga", 0.6658, 0.1666, 0.5634], ["Ga", 0.832, 0.4996, 0.5632], ["Ga", 0.9992, 0.8321, 0.5612], ["Ga", 0.999, 0.3326, 0.5619], ["N", 0.0, 0.5, 0.5484], ["N", 0.1667, 0.8333, 0.5484], ["N", 0.0, 0.0, 0.5484], ["N", 0.1667, 0.3333, 0.5484], ["N", 0.3333, 0.6667, 0.5484], ["N", 0.3333, 0.1667, 0.5484], ["N", 0.5, 0.5, 0.5484], ["N", 0.6667, 0.8333, 0.5484], ["N", 0.5, 0.0, 0.5484], ["N", 0.6667, 0.3333, 0.5484], ["N", 0.8333, 0.6667, 0.5484], ["N", 0.8333, 0.1667, 0.5484], ["Ga", 0.0, 0.5, 0.5051], ["Ga", 0.1667, 0.8333, 0.5051], ["Ga", 0.0, 0.0, 0.5051], ["Ga", 0.1667, 0.3333, 0.5051], ["Ga", 0.3333, 0.6667, 0.5051], ["Ga", 0.3333, 0.1667, 0.5051], ["Ga", 0.5, 0.5, 0.5051], ["Ga", 0.6667, 0.8333, 0.5051], ["Ga", 0.5, 0.0, 0.5051], ["Ga", 0.6667, 0.3333, 0.5051], ["Ga", 0.8333, 0.6667, 0.5051], ["Ga", 0.8333, 0.1667, 0.5051], ["N", 0.1667, 0.6667, 0.491], ["N", 0.3333, 1.0, 0.491], ["N", 0.1667, 0.1667, 0.491], ["N", 0.3333, 0.5, 0.491], ["N", 0.5, 0.8333, 0.491], ["N", 0.5, 0.3333, 0.491], ["N", 0.6667, 0.6667, 0.491], ["N", 0.8333, 1.0, 0.491], ["N", 0.6667, 0.1667, 0.491], ["N", 0.8333, 0.5, 0.491], ["N", 0.0, 0.8333, 0.491], ["N", 1.0, 0.3333, 0.491], ["Ga", 0.1667, 0.6667, 0.4478], ["Ga", 0.3333, 1.0, 0.4478], ["Ga", 0.1667, 0.1667, 0.4478], ["Ga", 0.3333, 0.5, 0.4478], ["Ga", 0.5, 0.8333, 0.4478], ["Ga", 0.5, 0.3333, 0.4478], ["Ga", 0.6667, 0.6667, 0.4478], ["Ga", 0.8333, 1.0, 0.4478], ["Ga", 0.6667, 0.1667, 0.4478], ["Ga", 0.8333, 0.5, 0.4478], ["Ga", 0.0, 0.8333, 0.4478], ["Ga", 1.0, 0.3333, 0.4478], ["N", 0.0, 0.5, 0.4336], ["N", 0.1667, 0.8333, 0.4336], ["N", 0.0, 0.0, 0.4336], ["N", 0.1667, 0.3333, 0.4336], ["N", 0.3333, 0.6667, 0.4336], ["N", 0.3333, 0.1667, 0.4336], ["N", 0.5, 0.5, 0.4336], ["N", 0.6667, 0.8333, 0.4336], ["N", 0.5, 0.0, 0.4336], ["N", 0.6667, 0.3333, 0.4336], ["N", 0.8333, 0.6667, 0.4336], ["N", 0.8333, 0.1667, 0.4336], ["Ga", 0.0, 0.5, 0.3904], ["Ga", 0.1667, 0.8333, 0.3904], ["Ga", 0.0, 0.0, 0.3904], ["Ga", 0.1667, 0.3333, 0.3904], ["Ga", 0.3333, 0.6667, 0.3904], ["Ga", 0.3333, 0.1667, 0.3904], ["Ga", 0.5, 0.5, 0.3904], ["Ga", 0.6667, 0.8333, 0.3904], ["Ga", 0.5, 0.0, 0.3904], ["Ga", 0.6667, 0.3333, 0.3904], ["Ga", 0.8333, 0.6667, 0.3904], ["Ga", 0.8333, 0.1667, 0.3904], ["N", 0.1667, 0.6667, 0.3762], ["N", 0.3333, 1.0, 0.3762], ["N", 0.1667, 0.1667, 0.3762], ["N", 0.3333, 0.5, 0.3762], ["N", 0.5, 0.8333, 0.3762], ["N", 0.5, 0.3333, 0.3762], ["N", 0.6667, 0.6667, 0.3762], ["N", 0.8333, 1.0, 0.3762], ["N", 0.6667, 0.1667, 0.3762], ["N", 0.8333, 0.5, 0.3762], ["N", 0.0, 0.8333, 0.3762], ["N", 1.0, 0.3333, 0.3762], ["H", 0.3333, 1.0, 0.3537], ["H", 0.1667, 0.1667, 0.3537], ["H", 0.3333, 0.5, 0.3537], ["H", 0.5, 0.8333, 0.3537], ["H", 0.6667, 0.6667, 0.3537], ["H", 0.6667, 0.1667, 0.3537], ["H", 0.8333, 0.5, 0.3537], ["H", 0.0, 0.8333, 0.3537], ["H", 1.0, 0.3333, 0.3537], ["Ga", 0.0025, 0.5016, 0.9983], ["Ga", 0.1633, 0.8312, 0.0001], ["Ga", 0.0027, 0.0017, 0.0005], ["Ga", 0.1669, 0.3347, 0.0022], ["Ga", 0.3306, 0.6678, 0.9999], ["Ga", 0.3365, 0.167, 0.0026], ["Ga", 0.4977, 0.4994, 0.9971], ["Ga", 0.6731, 0.8371, 0.0032], ["Ga", 0.5048, 0.999, 0.002], ["Ga", 0.6639, 0.3284, 0.0009], ["Ga", 0.8311, 0.666, 0.9991], ["Ga", 0.8377, 0.1703, 0.0003], ["N", 0.1654, 0.6661, 0.0143], ["N", 0.3346, 0.9971, 0.0139], ["N", 0.1689, 0.167, 0.0153], ["N", 0.3348, 0.5024, 0.0136], ["N", 0.5005, 0.8306, 0.0149], ["N", 0.501, 0.3375, 0.0142], ["N", 0.6643, 0.6639, 0.0136], ["N", 0.8396, 0.0052, 0.0151], ["N", 0.67, 0.1664, 0.0154], ["N", 0.8336, 0.4993, 0.0128], ["N", 0.9969, 0.8326, 0.0142], ["N", 0.0003, 0.3363, 0.0144], ["Ga", 0.1663, 0.6661, 0.0573], ["Ga", 0.3332, 0.999, 0.0576], ["Ga", 0.1665, 0.1663, 0.058], ["Ga", 0.3346, 0.5009, 0.0571], ["Ga", 0.4995, 0.8325, 0.0579], ["Ga", 0.5006, 0.335, 0.0574], ["Ga", 0.6661, 0.6652, 0.0571], ["Ga", 0.8349, 0.0014, 0.058], ["Ga", 0.6677, 0.167, 0.058], ["Ga", 0.834, 0.5002, 0.0566], ["Ga", 0.9993, 0.8331, 0.0573], ["Ga", 0.9997, 0.334, 0.0575], ["N", 0.0, 0.5, 0.0715], ["N", 0.1667, 0.8333, 0.0715], ["N", 0.0, 0.0, 0.0715], ["N", 0.1667, 0.3333, 0.0715], ["N", 0.3333, 0.6667, 0.0715], ["N", 0.3333, 0.1667, 0.0715], ["N", 0.5, 0.5, 0.0715], ["N", 0.6667, 0.8333, 0.0715], ["N", 0.5, 0.0, 0.0715], ["N", 0.6667, 0.3333, 0.0715], ["N", 0.8333, 0.6667, 0.0715], ["N", 0.8333, 0.1667, 0.0715], ["Ga", 0.0, 0.5, 0.1148], ["Ga", 0.1667, 0.8333, 0.1148], ["Ga", 0.0, 0.0, 0.1148], ["Ga", 0.1667, 0.3333, 0.1148], ["Ga", 0.3333, 0.6667, 0.1148], ["Ga", 0.3333, 0.1667, 0.1148], ["Ga", 0.5, 0.5, 0.1148], ["Ga", 0.6667, 0.8333, 0.1148], ["Ga", 0.5, 0.0, 0.1148], ["Ga", 0.6667, 0.3333, 0.1148], ["Ga", 0.8333, 0.6667, 0.1148], ["Ga", 0.8333, 0.1667, 0.1148], ["N", 0.1667, 0.6667, 0.1289], ["N", 0.3333, 1.0, 0.1289], ["N", 0.1667, 0.1667, 0.1289], ["N", 0.3333, 0.5, 0.1289], ["N", 0.5, 0.8333, 0.1289], ["N", 0.5, 0.3333, 0.1289], ["N", 0.6667, 0.6667, 0.1289], ["N", 0.8333, 1.0, 0.1289], ["N", 0.6667, 0.1667, 0.1289], ["N", 0.8333, 0.5, 0.1289], ["N", 0.0, 0.8333, 0.1289], ["N", 1.0, 0.3333, 0.1289], ["Ga", 0.1667, 0.6667, 0.1721], ["Ga", 0.3333, 1.0, 0.1721], ["Ga", 0.1667, 0.1667, 0.1721], ["Ga", 0.3333, 0.5, 0.1721], ["Ga", 0.5, 0.8333, 0.1721], ["Ga", 0.5, 0.3333, 0.1721], ["Ga", 0.6667, 0.6667, 0.1721], ["Ga", 0.8333, 1.0, 0.1721], ["Ga", 0.6667, 0.1667, 0.1721], ["Ga", 0.8333, 0.5, 0.1721], ["Ga", 0.0, 0.8333, 0.1721], ["Ga", 1.0, 0.3333, 0.1721], ["N", 0.0, 0.5, 0.1863], ["N", 0.1667, 0.8333, 0.1863], ["N", 0.0, 0.0, 0.1863], ["N", 0.1667, 0.3333, 0.1863], ["N", 0.3333, 0.6667, 0.1863], ["N", 0.3333, 0.1667, 0.1863], ["N", 0.5, 0.5, 0.1863], ["N", 0.6667, 0.8333, 0.1863], ["N", 0.5, 0.0, 0.1863], ["N", 0.6667, 0.3333, 0.1863], ["N", 0.8333, 0.6667, 0.1863], ["N", 0.8333, 0.1667, 0.1863], ["Ga", 0.0, 0.5, 0.2295], ["Ga", 0.1667, 0.8333, 0.2295], ["Ga", 0.0, 0.0, 0.2295], ["Ga", 0.1667, 0.3333, 0.2295], ["Ga", 0.3333, 0.6667, 0.2295], ["Ga", 0.3333, 0.1667, 0.2295], ["Ga", 0.5, 0.5, 0.2295], ["Ga", 0.6667, 0.8333, 0.2295], ["Ga", 0.5, 0.0, 0.2295], ["Ga", 0.6667, 0.3333, 0.2295], ["Ga", 0.8333, 0.6667, 0.2295], ["Ga", 0.8333, 0.1667, 0.2295], ["N", 0.1667, 0.6667, 0.2437], ["N", 0.3333, 1.0, 0.2437], ["N", 0.1667, 0.1667, 0.2437], ["N", 0.3333, 0.5, 0.2437], ["N", 0.5, 0.8333, 0.2437], ["N", 0.5, 0.3333, 0.2437], ["N", 0.6667, 0.6667, 0.2437], ["N", 0.8333, 1.0, 0.2437], ["N", 0.6667, 0.1667, 0.2437], ["N", 0.8333, 0.5, 0.2437], ["N", 0.0, 0.8333, 0.2437], ["N", 1.0, 0.3333, 0.2437], ["H", 0.3333, 1.0, 0.2662], ["H", 0.1667, 0.1667, 0.2662], ["H", 0.3333, 0.5, 0.2662], ["H", 0.5, 0.8333, 0.2662], ["H", 0.6667, 0.6667, 0.2662], ["H", 0.6667, 0.1667, 0.2662], ["H", 0.8333, 0.5, 0.2662], ["H", 0.0, 0.8333, 0.2662], ["H", 1.0, 0.3333, 0.2662], ["O", 0.343, 0.184, 0.6599], ["Lu", 0.9275, 0.801, 0.8501], ["O", 0.8028, 0.4973, 0.7272], ["Lu", 0.6681, 0.0087, 0.6879], ["O", 0.6836, 0.9735, 0.8486], ["O", 0.9811, 0.644, 0.9072], ["Lu", 0.8407, 0.5141, 0.6813], ["Lu", 0.4733, 0.127, 0.9362], ["O", 0.7157, 0.6316, 0.7764], ["Lu", 0.8053, 0.3262, 0.7507], ["Lu", 0.7824, 0.8205, 0.7493], ["O", 0.6415, 0.304, 0.9609], ["Al", 0.1842, 0.1755, 0.9494], ["Al", 0.2586, 0.0471, 0.7429], ["O", 0.0053, 0.4959, 0.957], ["O", 0.1754, 0.9051, 0.7683], ["O", 0.2632, 0.3359, 0.8539], ["Lu", 0.7461, 0.1335, 0.8806], ["Lu", 0.0908, 0.1201, 0.8766], ["Lu", 0.9626, 0.4848, 0.8745], ["O", 0.2016, 0.6275, 0.7323], ["O", 0.4098, 0.6616, 0.7656], ["O", 0.1842, 0.6609, 0.7936], ["Al", 0.2338, 0.4842, 0.855], ["O", 0.6063, 0.3983, 0.9056], ["Lu", 0.5087, 0.7997, 0.867], ["O", 0.8412, 0.3382, 0.9096], ["O", 0.4402, 0.4401, 0.7747], ["O", 0.6559, 0.8257, 0.6623], ["Lu", 0.8057, 0.0213, 0.8091], ["O", 0.6588, 0.3315, 0.6634], ["Lu", 0.7345, 0.5055, 0.8131], ["O", 0.4764, 0.629, 0.8981], ["Al", 0.6166, 0.3127, 0.8732], ["O", 0.981, 0.0231, 0.8347], ["O", 0.2851, 0.435, 0.7189], ["O", 0.5079, 0.5268, 0.6601], ["O", 0.765, 0.9832, 0.7269], ["O", 0.9341, 0.9949, 0.7755], ["O", 0.1412, 0.3191, 0.6603], ["O", 0.8452, 0.1476, 0.6607], ["O", 0.6494, 0.8563, 0.7843], ["O", 0.8216, 0.6618, 0.958], ["O", 0.5374, 0.0084, 0.9614], ["Lu", 0.5154, 0.7115, 0.94], ["Lu", 0.4322, 0.427, 0.9113], ["Al", 0.3569, 0.0004, 0.878], ["O", 0.0539, 0.1163, 0.7045], ["Lu", 0.9845, 0.8278, 0.9337], ["O", 0.6911, 0.8652, 0.9627], ["Lu", 0.5373, 0.6427, 0.8007], ["O", 0.3901, 0.6239, 0.8382], ["Al", 0.2263, 0.5687, 0.7671], ["O", 0.1632, 0.5078, 0.8926], ["O", 0.6277, 0.9454, 0.9109], ["O", 0.487, 0.5161, 0.9554], ["O", 0.2314, 0.2382, 0.9136], ["O", 0.296, 0.1128, 0.8657], ["O", 0.7998, 0.1566, 0.7756], ["O", 0.9607, 0.3305, 0.722], ["Al", 0.6894, 0.0102, 0.9467], ["Lu", 0.3394, 0.3496, 0.6812], ["O", 0.9165, 0.5065, 0.7821], ["O", 0.5349, 0.1377, 0.888], ["Lu", 0.4262, 0.663, 0.7195], ["O", 0.1161, 0.8771, 0.8263], ["O", 0.9518, 0.1844, 0.8924], ["O", 0.9449, 0.8117, 0.7279], ["O", 0.1611, 0.853, 0.6561], ["Al", 0.3633, 0.2575, 0.8411], ["O", 0.7187, 0.6803, 0.8332], ["Lu", 0.0127, 0.3241, 0.93], ["O", 0.3312, 0.6831, 0.9587], ["Lu", 0.2846, 0.8226, 0.6873], ["O", 0.5441, 0.3669, 0.8449], ["O", 0.6344, 0.3358, 0.7802], ["O", 0.0539, 0.6727, 0.6987], ["Lu", 0.1161, 0.0304, 0.7979], ["O", 0.2026, 0.1687, 0.7549], ["O", 0.9798, 0.9064, 0.8914], ["Al", 0.6558, 0.6755, 0.6752], ["O", 0.4913, 0.0247, 0.7956], ["O", 0.4843, 0.9976, 0.6632], ["O", 0.7619, 0.3218, 0.8553], ["O", 0.135, 0.8087, 0.9603], ["O", 0.9358, 0.6009, 0.8377], ["Lu", 0.186, 0.7017, 0.9292], ["O", 0.3321, 0.1679, 0.9613], ["Lu", 0.9764, 0.1621, 0.7433], ["Lu", 0.4916, 0.172, 0.6931], ["O", 0.1549, 0.3857, 0.7715], ["O", 0.3647, 0.8737, 0.856], ["O", 0.9772, 0.4667, 0.6588], ["O", 0.6229, 0.6589, 0.7144], ["O", 0.8388, 0.1621, 0.9586], ["Lu", 0.1115, 0.4798, 0.6935], ["O", 0.3051, 0.6496, 0.6678], ["O", 0.0346, 0.0156, 0.9591], ["O", 0.3028, 0.9274, 0.9133], ["O", 0.6573, 0.1607, 0.7191], ["O", 0.465, 0.3311, 0.7126], ["Lu", 0.8002, 0.4736, 0.9364], ["O", 0.4739, 0.8717, 0.7161], ["O", 0.3435, 0.1704, 0.8072], ["O", 0.2531, 0.9881, 0.7071], ["O", 0.1556, 0.31, 0.9621], ["O", 0.9879, 0.0019, 0.6543], ["O", 0.0778, 0.4578, 0.837], ["Al", 0.2836, 0.3552, 0.7551], ["Lu", 0.0458, 0.9032, 0.6871], ["Lu", 0.021, 0.6843, 0.7447], ["O", 0.8118, 0.6789, 0.6623], ["Al", 0.0283, 0.5484, 0.8123], ["O", 0.4367, 0.1233, 0.7487], ["Lu", 0.29, 0.8684, 0.8108], ["Al", 0.0006, 0.1501, 0.6711], ["Lu", 0.5908, 0.9944, 0.7553], ["Lu", 0.6042, 0.4659, 0.7447], ["Al", 0.481, 0.1746, 0.7855]]}, "structure_after_r2scan": {"lattice_angstrom": [[9.567, 5.524, 0.0], [-9.567, 5.524, 0.0], [0.0, 0.0, 45.26]], "sites_fractional": [["Ga", 0.9968, 0.4962, 0.6196], ["Ga", 0.166, 0.8342, 0.6176], ["Ga", 0.9967, 0.9966, 0.6146], ["Ga", 0.1621, 0.3318, 0.6182], ["Ga", 0.3285, 0.6623, 0.625], ["Ga", 0.3316, 0.1652, 0.6202], ["Ga", 0.5009, 0.5034, 0.6179], ["Ga", 0.665, 0.8362, 0.6202], ["Ga", 0.495, 0.9995, 0.622], ["Ga", 0.6632, 0.329, 0.6216], ["Ga", 0.831, 0.6688, 0.6191], ["Ga", 0.8329, 0.1659, 0.62], ["N", 0.1664, 0.6636, 0.6067], ["N", 0.3347, 0.0024, 0.605], ["N", 0.1671, 0.1679, 0.6046], ["N", 0.33, 0.5005, 0.6067], ["N", 0.4932, 0.8298, 0.608], ["N", 0.5002, 0.335, 0.6059], ["N", 0.6667, 0.6708, 0.6051], ["N", 0.828, 0.9988, 0.6042], ["N", 0.6647, 0.1634, 0.6067], ["N", 0.8296, 0.4999, 0.6066], ["N", 0.9967, 0.8288, 0.6039], ["N", 0.9966, 0.3307, 0.6047], ["Ga", 0.1675, 0.6658, 0.5633], ["Ga", 0.3346, 0.0011, 0.5625], ["Ga", 0.1682, 0.1678, 0.562], ["Ga", 0.3327, 0.5011, 0.563], ["Ga", 0.4981, 0.8326, 0.564], ["Ga", 0.5004, 0.3332, 0.5629], ["Ga", 0.6672, 0.6679, 0.5622], ["Ga", 0.8314, 0.9999, 0.5619], ["Ga", 0.6661, 0.1659, 0.5634], ["Ga", 0.8325, 0.4997, 0.5631], ["Ga", 0.9995, 0.8318, 0.5615], ["Ga", 0.9991, 0.3326, 0.5622], ["N", 0.0, 0.5, 0.5484], ["N", 0.1667, 0.8333, 0.5484], ["N", 0.0, 0.0, 0.5484], ["N", 0.1667, 0.3333, 0.5484], ["N", 0.3333, 0.6667, 0.5484], ["N", 0.3333, 0.1667, 0.5484], ["N", 0.5, 0.5, 0.5484], ["N", 0.6667, 0.8333, 0.5484], ["N", 0.5, 0.0, 0.5484], ["N", 0.6667, 0.3333, 0.5484], ["N", 0.8333, 0.6667, 0.5484], ["N", 0.8333, 0.1667, 0.5484], ["Ga", 0.0, 0.5, 0.5051], ["Ga", 0.1667, 0.8333, 0.5051], ["Ga", 0.0, 0.0, 0.5051], ["Ga", 0.1667, 0.3333, 0.5051], ["Ga", 0.3333, 0.6667, 0.5051], ["Ga", 0.3333, 0.1667, 0.5051], ["Ga", 0.5, 0.5, 0.5051], ["Ga", 0.6667, 0.8333, 0.5051], ["Ga", 0.5, 0.0, 0.5051], ["Ga", 0.6667, 0.3333, 0.5051], ["Ga", 0.8333, 0.6667, 0.5051], ["Ga", 0.8333, 0.1667, 0.5051], ["N", 0.1667, 0.6667, 0.491], ["N", 0.3333, 1.0, 0.491], ["N", 0.1667, 0.1667, 0.491], ["N", 0.3333, 0.5, 0.491], ["N", 0.5, 0.8333, 0.491], ["N", 0.5, 0.3333, 0.491], ["N", 0.6667, 0.6667, 0.491], ["N", 0.8333, 1.0, 0.491], ["N", 0.6667, 0.1667, 0.491], ["N", 0.8333, 0.5, 0.491], ["N", 0.0, 0.8333, 0.491], ["N", 1.0, 0.3333, 0.491], ["Ga", 0.1667, 0.6667, 0.4478], ["Ga", 0.3333, 1.0, 0.4478], ["Ga", 0.1667, 0.1667, 0.4478], ["Ga", 0.3333, 0.5, 0.4478], ["Ga", 0.5, 0.8333, 0.4478], ["Ga", 0.5, 0.3333, 0.4478], ["Ga", 0.6667, 0.6667, 0.4478], ["Ga", 0.8333, 1.0, 0.4478], ["Ga", 0.6667, 0.1667, 0.4478], ["Ga", 0.8333, 0.5, 0.4478], ["Ga", 0.0, 0.8333, 0.4478], ["Ga", 1.0, 0.3333, 0.4478], ["N", 0.0, 0.5, 0.4336], ["N", 0.1667, 0.8333, 0.4336], ["N", 0.0, 0.0, 0.4336], ["N", 0.1667, 0.3333, 0.4336], ["N", 0.3333, 0.6667, 0.4336], ["N", 0.3333, 0.1667, 0.4336], ["N", 0.5, 0.5, 0.4336], ["N", 0.6667, 0.8333, 0.4336], ["N", 0.5, 0.0, 0.4336], ["N", 0.6667, 0.3333, 0.4336], ["N", 0.8333, 0.6667, 0.4336], ["N", 0.8333, 0.1667, 0.4336], ["Ga", 0.0, 0.5, 0.3904], ["Ga", 0.1667, 0.8333, 0.3904], ["Ga", 0.0, 0.0, 0.3904], ["Ga", 0.1667, 0.3333, 0.3904], ["Ga", 0.3333, 0.6667, 0.3904], ["Ga", 0.3333, 0.1667, 0.3904], ["Ga", 0.5, 0.5, 0.3904], ["Ga", 0.6667, 0.8333, 0.3904], ["Ga", 0.5, 0.0, 0.3904], ["Ga", 0.6667, 0.3333, 0.3904], ["Ga", 0.8333, 0.6667, 0.3904], ["Ga", 0.8333, 0.1667, 0.3904], ["N", 0.1667, 0.6667, 0.3762], ["N", 0.3333, 1.0, 0.3762], ["N", 0.1667, 0.1667, 0.3762], ["N", 0.3333, 0.5, 0.3762], ["N", 0.5, 0.8333, 0.3762], ["N", 0.5, 0.3333, 0.3762], ["N", 0.6667, 0.6667, 0.3762], ["N", 0.8333, 1.0, 0.3762], ["N", 0.6667, 0.1667, 0.3762], ["N", 0.8333, 0.5, 0.3762], ["N", 0.0, 0.8333, 0.3762], ["N", 1.0, 0.3333, 0.3762], ["H", 0.3333, 1.0, 0.3537], ["H", 0.1667, 0.1667, 0.3537], ["H", 0.3333, 0.5, 0.3537], ["H", 0.5, 0.8333, 0.3537], ["H", 0.6667, 0.6667, 0.3537], ["H", 0.6667, 0.1667, 0.3537], ["H", 0.8333, 0.5, 0.3537], ["H", 0.0, 0.8333, 0.3537], ["H", 1.0, 0.3333, 0.3537], ["Ga", 0.0041, 0.5027, 0.9982], ["Ga", 0.1649, 0.8321, 0.9998], ["Ga", 0.0047, 0.0029, 0.0002], ["Ga", 0.1683, 0.3353, 0.0024], ["Ga", 0.3319, 0.6684, 0.0], ["Ga", 0.3383, 0.167, 0.0027], ["Ga", 0.4986, 0.499, 0.9966], ["Ga", 0.675, 0.8379, 0.0031], ["Ga", 0.5064, 0.9991, 0.002], ["Ga", 0.6651, 0.3288, 0.0004], ["Ga", 0.8321, 0.6665, 0.999], ["Ga", 0.8392, 0.1712, 0.0002], ["N", 0.1669, 0.6672, 0.0143], ["N", 0.3364, 0.9975, 0.014], ["N", 0.1707, 0.1675, 0.0153], ["N", 0.3366, 0.5031, 0.0136], ["N", 0.5023, 0.8311, 0.0149], ["N", 0.5025, 0.3379, 0.0141], ["N", 0.6649, 0.6641, 0.0135], ["N", 0.8413, 0.006, 0.015], ["N", 0.6714, 0.167, 0.0153], ["N", 0.8346, 0.4997, 0.0128], ["N", 0.9986, 0.8335, 0.014], ["N", 0.0019, 0.3371, 0.0144], ["Ga", 0.1663, 0.6663, 0.0572], ["Ga", 0.3333, 0.999, 0.0575], ["Ga", 0.1666, 0.1664, 0.058], ["Ga", 0.3349, 0.501, 0.0569], ["Ga", 0.4997, 0.8326, 0.0578], ["Ga", 0.5009, 0.3353, 0.0572], ["Ga", 0.6661, 0.6651, 0.0569], ["Ga", 0.8352, 0.0016, 0.0578], ["Ga", 0.6678, 0.1671, 0.0578], ["Ga", 0.8341, 0.5002, 0.0565], ["Ga", 0.9994, 0.8332, 0.0571], ["Ga", 0.9997, 0.3342, 0.0574], ["N", 0.0, 0.5, 0.0715], ["N", 0.1667, 0.8333, 0.0715], ["N", 0.0, 0.0, 0.0715], ["N", 0.1667, 0.3333, 0.0715], ["N", 0.3333, 0.6667, 0.0715], ["N", 0.3333, 0.1667, 0.0715], ["N", 0.5, 0.5, 0.0715], ["N", 0.6667, 0.8333, 0.0715], ["N", 0.5, 0.0, 0.0715], ["N", 0.6667, 0.3333, 0.0715], ["N", 0.8333, 0.6667, 0.0715], ["N", 0.8333, 0.1667, 0.0715], ["Ga", 0.0, 0.5, 0.1148], ["Ga", 0.1667, 0.8333, 0.1148], ["Ga", 0.0, 0.0, 0.1148], ["Ga", 0.1667, 0.3333, 0.1148], ["Ga", 0.3333, 0.6667, 0.1148], ["Ga", 0.3333, 0.1667, 0.1148], ["Ga", 0.5, 0.5, 0.1148], ["Ga", 0.6667, 0.8333, 0.1148], ["Ga", 0.5, 0.0, 0.1148], ["Ga", 0.6667, 0.3333, 0.1148], ["Ga", 0.8333, 0.6667, 0.1148], ["Ga", 0.8333, 0.1667, 0.1148], ["N", 0.1667, 0.6667, 0.1289], ["N", 0.3333, 1.0, 0.1289], ["N", 0.1667, 0.1667, 0.1289], ["N", 0.3333, 0.5, 0.1289], ["N", 0.5, 0.8333, 0.1289], ["N", 0.5, 0.3333, 0.1289], ["N", 0.6667, 0.6667, 0.1289], ["N", 0.8333, 1.0, 0.1289], ["N", 0.6667, 0.1667, 0.1289], ["N", 0.8333, 0.5, 0.1289], ["N", 0.0, 0.8333, 0.1289], ["N", 1.0, 0.3333, 0.1289], ["Ga", 0.1667, 0.6667, 0.1721], ["Ga", 0.3333, 1.0, 0.1721], ["Ga", 0.1667, 0.1667, 0.1721], ["Ga", 0.3333, 0.5, 0.1721], ["Ga", 0.5, 0.8333, 0.1721], ["Ga", 0.5, 0.3333, 0.1721], ["Ga", 0.6667, 0.6667, 0.1721], ["Ga", 0.8333, 1.0, 0.1721], ["Ga", 0.6667, 0.1667, 0.1721], ["Ga", 0.8333, 0.5, 0.1721], ["Ga", 0.0, 0.8333, 0.1721], ["Ga", 1.0, 0.3333, 0.1721], ["N", 0.0, 0.5, 0.1863], ["N", 0.1667, 0.8333, 0.1863], ["N", 0.0, 0.0, 0.1863], ["N", 0.1667, 0.3333, 0.1863], ["N", 0.3333, 0.6667, 0.1863], ["N", 0.3333, 0.1667, 0.1863], ["N", 0.5, 0.5, 0.1863], ["N", 0.6667, 0.8333, 0.1863], ["N", 0.5, 0.0, 0.1863], ["N", 0.6667, 0.3333, 0.1863], ["N", 0.8333, 0.6667, 0.1863], ["N", 0.8333, 0.1667, 0.1863], ["Ga", 0.0, 0.5, 0.2295], ["Ga", 0.1667, 0.8333, 0.2295], ["Ga", 0.0, 0.0, 0.2295], ["Ga", 0.1667, 0.3333, 0.2295], ["Ga", 0.3333, 0.6667, 0.2295], ["Ga", 0.3333, 0.1667, 0.2295], ["Ga", 0.5, 0.5, 0.2295], ["Ga", 0.6667, 0.8333, 0.2295], ["Ga", 0.5, 0.0, 0.2295], ["Ga", 0.6667, 0.3333, 0.2295], ["Ga", 0.8333, 0.6667, 0.2295], ["Ga", 0.8333, 0.1667, 0.2295], ["N", 0.1667, 0.6667, 0.2437], ["N", 0.3333, 1.0, 0.2437], ["N", 0.1667, 0.1667, 0.2437], ["N", 0.3333, 0.5, 0.2437], ["N", 0.5, 0.8333, 0.2437], ["N", 0.5, 0.3333, 0.2437], ["N", 0.6667, 0.6667, 0.2437], ["N", 0.8333, 1.0, 0.2437], ["N", 0.6667, 0.1667, 0.2437], ["N", 0.8333, 0.5, 0.2437], ["N", 0.0, 0.8333, 0.2437], ["N", 1.0, 0.3333, 0.2437], ["H", 0.3333, 1.0, 0.2662], ["H", 0.1667, 0.1667, 0.2662], ["H", 0.3333, 0.5, 0.2662], ["H", 0.5, 0.8333, 0.2662], ["H", 0.6667, 0.6667, 0.2662], ["H", 0.6667, 0.1667, 0.2662], ["H", 0.8333, 0.5, 0.2662], ["H", 0.0, 0.8333, 0.2662], ["H", 1.0, 0.3333, 0.2662], ["O", 0.3434, 0.1828, 0.6603], ["Lu", 0.9375, 0.8029, 0.851], ["O", 0.8103, 0.4933, 0.729], ["Lu", 0.6736, 0.0083, 0.6883], ["O", 0.6938, 0.9818, 0.8487], ["O", 0.987, 0.6489, 0.9072], ["Lu", 0.8334, 0.5059, 0.6824], ["Lu", 0.4753, 0.1249, 0.9362], ["O", 0.7173, 0.6213, 0.776], ["Lu", 0.8131, 0.3194, 0.7521], ["Lu", 0.7871, 0.8085, 0.7493], ["O", 0.6443, 0.3046, 0.9604], ["Al", 0.1902, 0.179, 0.9496], ["Al", 0.2606, 0.0627, 0.7427], ["O", 0.0081, 0.4986, 0.9571], ["O", 0.195, 0.9241, 0.7686], ["O", 0.2788, 0.3466, 0.8558], ["Lu", 0.7554, 0.1408, 0.8808], ["Lu", 0.0982, 0.125, 0.8771], ["Lu", 0.9717, 0.4913, 0.8745], ["O", 0.2093, 0.6316, 0.732], ["O", 0.4241, 0.67, 0.7647], ["O", 0.1953, 0.6721, 0.7935], ["Al", 0.2469, 0.4934, 0.856], ["O", 0.6207, 0.4121, 0.9046], ["Lu", 0.5184, 0.8092, 0.8669], ["O", 0.8479, 0.3431, 0.9095], ["O", 0.4414, 0.4378, 0.776], ["O", 0.6632, 0.8289, 0.6618], ["Lu", 0.8155, 0.0173, 0.8097], ["O", 0.6674, 0.3192, 0.6618], ["Lu", 0.7475, 0.5063, 0.8135], ["O", 0.4854, 0.6363, 0.898], ["Al", 0.6264, 0.3202, 0.8731], ["O", 0.9918, 0.0286, 0.8356], ["O", 0.2939, 0.4303, 0.7201], ["O", 0.5072, 0.5361, 0.6586], ["O", 0.7725, 0.976, 0.7264], ["O", 0.9375, 0.9837, 0.7758], ["O", 0.1456, 0.3189, 0.6603], ["O", 0.8516, 0.1451, 0.6607], ["O", 0.6587, 0.8514, 0.7856], ["O", 0.8244, 0.6631, 0.9582], ["O", 0.5397, 0.0071, 0.9615], ["Lu", 0.5166, 0.7082, 0.9406], ["Lu", 0.4388, 0.43, 0.9086], ["Al", 0.3667, 0.0069, 0.8773], ["O", 0.063, 0.1119, 0.704], ["Lu", 0.9877, 0.8294, 0.9338], ["O", 0.6937, 0.8656, 0.9625], ["Lu", 0.5446, 0.6392, 0.8012], ["O", 0.401, 0.631, 0.8385], ["Al", 0.2413, 0.5841, 0.7673], ["O", 0.174, 0.518, 0.8937], ["O", 0.6369, 0.9549, 0.9104], ["O", 0.4886, 0.5132, 0.9548], ["O", 0.2401, 0.2419, 0.9141], ["O", 0.3045, 0.1195, 0.8661], ["O", 0.8086, 0.1484, 0.7757], ["O", 0.966, 0.3224, 0.7223], ["Al", 0.6929, 0.0111, 0.9466], ["Lu", 0.3503, 0.3557, 0.6811], ["O", 0.9272, 0.505, 0.7829], ["O", 0.5431, 0.1464, 0.8884], ["Lu", 0.4342, 0.6587, 0.7184], ["O", 0.1224, 0.8789, 0.8264], ["O", 0.9609, 0.1911, 0.8929], ["O", 0.9555, 0.8119, 0.7282], ["O", 0.1707, 0.8549, 0.6567], ["Al", 0.3729, 0.2633, 0.8413], ["O", 0.7308, 0.6829, 0.8332], ["Lu", 0.0178, 0.3286, 0.9304], ["O", 0.3326, 0.6825, 0.9589], ["Lu", 0.2897, 0.8201, 0.6889], ["O", 0.5525, 0.3727, 0.845], ["O", 0.6473, 0.3327, 0.7821], ["O", 0.0542, 0.665, 0.6982], ["Lu", 0.1223, 0.0334, 0.7987], ["O", 0.193, 0.1745, 0.7562], ["O", 0.9909, 0.9137, 0.892], ["Al", 0.6596, 0.6768, 0.6748], ["O", 0.4892, 0.0273, 0.7882], ["O", 0.49, 0.9977, 0.6634], ["O", 0.7709, 0.3298, 0.8549], ["O", 0.1421, 0.8137, 0.9599], ["O", 0.9495, 0.6063, 0.8377], ["Lu", 0.1917, 0.7038, 0.9285], ["O", 0.3347, 0.1657, 0.9616], ["Lu", 0.9775, 0.1494, 0.7429], ["Lu", 0.4993, 0.1754, 0.693], ["O", 0.1648, 0.4045, 0.7738], ["O", 0.3824, 0.8899, 0.8539], ["O", 0.9742, 0.4631, 0.659], ["O", 0.6318, 0.665, 0.7137], ["O", 0.8415, 0.1638, 0.9587], ["Lu", 0.1109, 0.4782, 0.6936], ["O", 0.3058, 0.6474, 0.6676], ["O", 0.0394, 0.0187, 0.9592], ["O", 0.3126, 0.9256, 0.912], ["O", 0.6528, 0.1525, 0.7217], ["O", 0.5206, 0.3708, 0.7035], ["Lu", 0.8026, 0.4756, 0.936], ["O", 0.4815, 0.8673, 0.7154], ["O", 0.3513, 0.1726, 0.8079], ["O", 0.2644, 0.9931, 0.7084], ["O", 0.1581, 0.3108, 0.9624], ["O", 0.9925, 0.9991, 0.6542], ["O", 0.0924, 0.4669, 0.838], ["Al", 0.2815, 0.361, 0.7576], ["Lu", 0.0552, 0.9052, 0.6874], ["Lu", 0.0213, 0.6752, 0.7441], ["O", 0.8104, 0.6717, 0.6617], ["Al", 0.0425, 0.5534, 0.8124], ["O", 0.4371, 0.1881, 0.7468], ["Lu", 0.2979, 0.8799, 0.8091], ["Al", 0.0078, 0.1483, 0.6712], ["Lu", 0.601, 0.977, 0.7557], ["Lu", 0.5988, 0.4439, 0.7459], ["Al", 0.4842, 0.1823, 0.7836]]}, "definitions": "The barrier for holes is the channel's valence edge less the insulator's, and that for electrons is the insulator's conduction edge less the channel's. By our own rule, the glass's valence edge passes over one filled level for every 20 anions, which in oxides usually puts it 0.2 to 0.7 eV under the highest, and with nitrogen can put it further. Its conduction edge passes over up to as many empty levels that are spread over fewer than ten atoms.", "run_times": ["r²SCAN and HSE06 on the channel's crystal (4 atoms): 11 s on 16 vCPUs (Intel Xeon).", "melt, quench and vibrations of the glass with PET-MAD, 6 runs (100 atoms): 756 to 827 s each on 4 vCPUs (Intel Xeon).", "r²SCAN relaxation of the glass in the DFT code, 6 runs (100 atoms): 204 to 992 s each on 16 vCPUs (AMD EPYC, Intel Xeon).", "levels of the glass in the DFT code, once with HSE06 and twice with dielectric-dependent PBE0, 6 runs (100 atoms): 397 to 577 s each on 16 vCPUs (AMD EPYC).", "melt and quench of the insulator on the channel with PET-MAD, 10 runs (287 atoms): 1,180 to 1,779 s each on 16 vCPUs (AMD EPYC).", "r²SCAN relaxation of the stack in the DFT code, 10 runs (377 atoms): 473 to 991 s each on 16 vCPUs (Intel Xeon)."]}